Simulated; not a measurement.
{"formula": "Tl2YInBr6", "space_group": "R3", "property": "band gap", "method": {"name": "HSE06, without phonons or spin–orbit coupling, but for the values that name the coupling", "program": "dft", "known_error": "In our tests on ten halides of Tl or Pb, HSE06 without spin–orbit coupling missed the measured gap by 0.3 eV on average, either way."}, "notes": ["HSE06's band edges were sought on its k-mesh, at points where the ground state's bands lie at or near their edges, and where its own levels pointed to a narrower gap. So a place that symmetry doesn't fix is usually taken from those bands, and is only rough.", "The change that spin–orbit coupling makes to the gap is from HSE06 made self-consistent with it.", "In our tests on five halides of Tl or Pb, HSE06's gap with the coupling was 0.4 to 1.0 eV narrower than the measured one.", "Coordinates of k are in the reciprocal axes of the conventional cell."], "caution": "The crystal's structure or ground state is in some doubt; see the notes after the results.", "values": {"band_gap_eV": 3.37, "gap_type": "indirect, but nearly direct", "valence_top_at": "zone-boundary point k = (0, 0, 1.5)", "conduction_bottom_at": "near k = (0.3, −0.15, 1.44)", "least_direct_gap_eV": 3.4, "least_direct_gap_at": "zone-boundary point k = (0, 0, 1.5)", "band_gap_with_spin_orbit_eV": 3.16, "gap_type_with_spin_orbit": "indirect", "least_direct_gap_with_spin_orbit_eV": 3.26}, "structure": {"cell": {"a": 8.26, "c": 17.996}, "sites": [["Tl", "3a", 0, 0, 0], ["Tl", "3a", 0, 0, 0.4738], ["Y", "3a", 0, 0, 0.7107], ["In", "3a", 0, 0, 0.229], ["Br", "9b", 0.021, 0.4104, 0.4575], ["Br", "9b", 0.0734, 0.6777, 0.2807]], "relaxed_in": "r²SCAN+rVV10", "starting_structure": "a calculated one from the Alexandria database"}, "ground_state": {"method": "r²SCAN+rVV10", "program": "dft", "energy_above_hull_meV_per_atom": 63, "band_gap_eV": 2.86, "band_gap_with_spin_orbit_eV": 2.64, "magnetic_order": "none"}, "notes_on_the_results": {"notes": ["At their nearest, the two edges' k-points lie 0.23 Å⁻¹ apart.", "The remaining notes are on the crystal's structure and ground state.", "The crystal's relaxation moved far from the starting structure."]}, "run_times": {"this_property": ["HSE06 single point with band energies, 2 runs (10 atoms): 26 s (16 k-points, bands at 3 k-points) and 40 s (3×3×3 k-mesh, bands at 5 k-points) on 16 vCPUs (Intel Xeon).", "HSE06+SOC single point with band energies (10 atoms, 16 k-points, bands at 3 k-points): 3.5 min on 16 vCPUs (Intel Xeon).", "Together these used 74 vCPU-minutes."]}}